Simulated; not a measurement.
{"formula": "Nb2RuPtSn2", "space_group": "I-42d", "property": "surface energy and band edges", "of": {"face": "(0 0 1)", "terminations": ["half a plane of RuPt, with Nb2Sn2 at 1.55 Å beneath it as cut", "half a plane of RuPt, with Nb2Sn2 at 1.55 Å beneath it as cut"]}, "method": {"name": "r²SCAN on a slab, with HSE06 for the band edges that are marked so", "program": "dft", "known_error": "In our tests on ten faces, ionisation energies were on average 0.4 eV off in HSE06 and 0.8 in r²SCAN, and up to 1.1 and 1.7 too low (MgO), and seven faces' affinities 0.3 and 0.4 eV off on average, and up to 0.9 and 1.2; the surface energy is untested."}, "notes": ["The band edges given are the crystal's own.", "The surface stress is rough: in our test on one face of a metal, it went from 0.8 to 1.9 N/m with the mesh and the thickness.", "The cut leaves half of one plane on each side, and a face that ends in a whole plane can have very different values.", "The slab's two sides end in the same planes, but their atoms may lie differently, so its energy and stress are their means, and any pair of numbers has one for each.", "The slab is bare and stoichiometric. A learned potential (PET-OMat) chose its cut and starting positions, from which r²SCAN relaxed it, with its middle held. A reconstruction may have been missed.", "The values leave out spin–orbit coupling.", "The remaining notes are on the crystal's structure and ground state.", "In an intermetallic compound, boride, carbide or silicide of a transition metal, the gap in r²SCAN can be too wide as well as too narrow."], "caution": "Some of these results are doubtful; see the notes after them.", "structure": {"cell": {"a": 6.215, "c": 12.394}, "sites": [["Nb", "8d", 0.241, 0.25, 0.125], ["Ru", "4a", 0, 0, 0], ["Pt", "4b", 0, 0, 0.5], ["Sn", "8d", 0.7531, 0.25, 0.125]], "relaxed_in": "r²SCAN", "starting_structure": "a calculated one from the Open Quantum Materials Database", "slab": {"atoms": 72, "thickness_A": 18.6, "surface_cell": {"a": 6.21, "b": 12.43, "gamma": 90.0}}}, "values": {"mean_surface_energy_J_per_m2": 2.23, "ionisation_energy_eV": [4.67, 4.7], "electron_affinity_eV": [3.91, 3.94], "ionisation_energy_hse06_eV": [4.83, 4.88], "electron_affinity_hse06_eV": [3.69, 3.74], "work_function_eV": [4.04, 4.07], "mean_tensile_surface_stress_averaged_over_directions_N_per_m": 1.8, "outer_atoms_move_out_from_slab_middle_A": [{"Ru": -0.26, "Pt": -0.34}, {"Ru": -0.27, "Pt": -0.31}]}, "ground_state": {"method": "r²SCAN", "program": "dft", "energy_above_hull_meV_per_atom": 0, "magnetic_order": "none"}, "notes_on_the_results": {"notes": ["The slab has no gap, because its faces have states of their own or charge passes between them. Moments or a larger reconstruction could open a gap and lower the energy.", "The band edges in HSE06 rest on its gap for the crystal, of 1.15 eV. In our tests on eight semiconductors of Ru or Ir, HSE06's gaps were 0.3 eV wider than measured on average, and r²SCAN's were the nearer in six.", "HSE06 was run on a mesh that is coarse for a slab with no gap, so its band edges are less sure.", "The cut breaks 10.4 Nb–Sn (3.10 Å), 5.2 Nb–Pt (2.72 Å), 5.2 Nb–Ru (2.66 Å), 5.2 Pt–Sn (2.70 Å) and 5.2 Ru–Sn (2.68 Å) bonds per nm², for the two new faces together.", "Another cut of this face gives 2.23 J/m², as the mean of its two sides."]}, "run_times": {"this_property": ["The learned potential PET-OMat, first guess at the structure, which DFT may not use (12 atoms): 6 s on 4 vCPUs (AMD EPYC).", "The learned potential PET-OMat, screening and relaxations of candidate slabs, 4 runs (at most 128 atoms): from 33 s (1 face) to 4.7 min (12 faces) on 16 vCPUs (AMD EPYC), summing to 7.2 min.", "r²SCAN relaxation in a fixed cell, 18 runs (cell with vacuum): from 31 s (24 atoms, 16 k-points, 9 steps) to 6.6 min (72 atoms, 20 k-points, 6 steps) on 16 vCPUs, summing to 41 min.", "r²SCAN single point, 33 runs: from 22 s (48 atoms, 8 k-points, cell with vacuum) to 7.3 min (72 atoms, 45 k-points, cell with vacuum) on 16 vCPUs, summing to 84 min.", "r²SCAN single point, 3 runs: from 51 s (24 atoms, 16 k-points, cell with vacuum) to 59 s (12 atoms, 140 k-points) on 4 vCPUs (Intel Xeon), summing to 2.8 min.", "r²SCAN single point with band energies (60 atoms, 64 k-points, bands at 20 k-points, cell with vacuum): 11 min on 16 vCPUs (Intel Xeon).", "r²SCAN single point with band energies (12 atoms, 75 k-points, bands at 1 k-point): 14 s on 4 vCPUs (Intel Xeon).", "HSE06 single point with band energies (12 atoms, 75 k-points, bands at 3 k-points): 87 s on 16 vCPUs (Intel Xeon).", "HSE06 single point, 6 runs (cell with vacuum): from 3.7 min (36 atoms, 9 k-points) to 20 min (48 atoms, 8 k-points) on 16 vCPUs (Intel Xeon), summing to 50 min.", "Together these used 52 vCPU-hours.", "These runs were for 6 cuts of its faces together."]}}